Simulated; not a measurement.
{"series": "TaF* → Ta* + F* on Al₃Ta(110)", "what_changes": "the layer that covers the face", "about": "These values are gathered from the members' own records, and the series may have further members that aren't given here. A pair of members is compared in the methods that have both. The methods disagree on it if two put it in opposite orders, each by more than any stated margin, and it's otherwise too close to tell if one is within that margin. Signs are counted likewise. A percentage is null where the mean size is within the margin. Agreement between methods doesn't show that they're right.", "quantities": [{"quantity": "the top above the reactants, in eV", "methods_and_checks": ["Plane-wave PAW DFT. rev-vdW-DF2 made the structures and vibrations, from starts that learned potentials proposed, and r²SCAN+rVV10, optB88-vdW and RPBE are single points on those structures. optB88-vdW is close kin to rev-vdW-DF2, so their agreement shows little. RPBE has no dispersion, so it binds large fragments too weakly, to the slab and to each other. A star marks what is adsorbed. Energies are electronic, with no zero-point energy unless they say so. PET-MAD ran with D3 dispersion. A covered cell keeps its whole layer, and no barrier to getting through that is counted. Against 15 barriers of small molecules on Ru, Rh, Ir and NiAl, derived from measurements (three are those of functionals that match molecular beams, one of them RPBE), the mean absolute error was 0.41 eV (46% of the mean size) in rev-vdW-DF2, 0.50 (55%) in r²SCAN+rVV10, 0.35 (39%) in optB88-vdW and 0.16 (18%) in RPBE. On average rev-vdW-DF2 put the 7 from the gas 0.56 eV (77%) too low, the 5 splittings on the surface 0.29 eV (31%) too low and the 3 recombinations 0.28 eV (22%) too high. In rev-vdW-DF2, 29 differences between them of over 0.2 eV (0.87 on average) were 58% off, and 86% had the right sign. So rev-vdW-DF2 missed our pass mark (0.2 eV and 25%, with differences under 50% off and 85% right in sign). RPBE met it. Trends between faces are barely tested. No measured case had a halogen, a precursor or a large ligand, or was on Mo or a silicide. That check is of clean faces. Among spectators only two values were checked, water's binding among O on Ru and CO's barrier to burning among O on Rh (with 0.44 of a layer, against the measured 0.5), and the mean absolute error was 0.18 eV (20% of the mean size) in rev-vdW-DF2, 0.33 (37%) in r²SCAN+rVV10, 0.18 (21%) in optB88-vdW and 0.27 (30%) in RPBE. These are too few for a pass."], "members": [{"member": "none", "rev-vdW-DF2": 0.94, "r²SCAN+rVV10": 1.2, "optB88-vdW": 0.9, "RPBE": 1.13}, {"member": "F*, 12 in the cell, or 8.6 a nm²", "note": "Its own record lists doubts. ", "r²SCAN+rVV10": 2.17, "optB88-vdW": 2.1, "RPBE": 2.62}, {"member": "C*, 13 in the cell, or 9.3 a nm²", "note": "Its own record lists doubts. ", "r²SCAN+rVV10": 1.81, "optB88-vdW": 1.61, "RPBE": 1.7}]}]}